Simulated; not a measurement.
{"formula": "HfNF", "space_group": "P2_1/c", "property": "lattice thermal conductivity", "of": {"temperature_K": 300}, "method": {"name": "the phonons' Boltzmann equation with three-phonon, four-phonon and isotope scattering, and wave-like tunnelling between branches, on forces from r²SCAN", "program": "The DFT code, phono3py 4.13 and FourPhonon 1.3, with our own scripts for the force constants", "known_error": "In our test of r²SCAN near 300 K on 44 crystals that are bonded in three dimensions, it lay typically 13% above single crystals' measured values and 50% above polycrystals', and one in ten was off by a factor of 2."}, "notes": ["The crystal is taken as perfectly ordered, and any mixing of its elements on one kind of site, as in a solid solution, would usually lower the conductivity, and greatly if their masses differ widely.", "The conductivity is a mean over directions, for the perfect lattice as it is at 0 K, whether or not that survives to this temperature.", "The force constants were fitted to the forces in 118 randomly displaced supercells, with Born charges found by perturbation theory with r²SCAN.", "The strongest bonds set the cubic forces' share, which says little of a loosely held atom.", "The carriers' medians are weighted by the heat that each mode carries, and that of the free path needn't be the product of the other two. These medians follow whichever modes still carry the heat, so more scattering can raise them.", "The carriers' speed along a direction is only its part that way, and the figures that name no direction are of the mean.", "Branches are counted from the lowest at each wavevector.", "The phonons' mesh has 729 wavevectors, and a listed mode's share of the heat is that of all its equivalent wavevectors together. The modes nearest Γ also stand for the longer waves that the mesh misses, so their shares, and those of the lowest frequencies, depend on the mesh.", "Tunnelling between branches is in the conductivity, and is left out of the shares of the heat and of the medians.", "Wavevectors q are in the reciprocal axes of the conventional cell.", "The values leave out spin–orbit coupling.", "The remaining notes are on the crystal's structure and ground state.", "The gap in r²SCAN is typically 20 to 30% too narrow, by our tests."], "structure": {"cell": {"a": 5.315, "b": 5.29, "c": 5.367, "beta": 99.92}, "sites": [["Hf", "4e", 0.1781, 0.0198, 0.2843], ["N", "4e", 0.0378, 0.747, 0.5086], ["F", "4e", 0.4518, 0.1658, 0.6632]], "relaxed_in": "r²SCAN", "starting_structure": "a calculated one, made by putting other elements into a structure from the Materials Project or the Crystallography Open Database and relaxing it with the learned potential PET-OMat"}, "values": {"conductivity_W_per_m_K": 6.1, "conductivity_by_axis_W_per_m_K": {"a": 3.6, "b": 6.5, "c": 8.1}, "isotopically_pure_conductivity_W_per_m_K": 6.1, "conductivity_in_100_nm_grains_W_per_m_K": 5.0, "conductivity_by_axis_within_one_100_nm_grain_W_per_m_K": {"a": 2.5, "b": 5.7, "c": 6.9}, "frequency_below_which_heat_is_carried_in_100_nm_grains_cm-1": {"50%": 115, "90%": 565}, "percent_of_heat_by_the_lowest_three_branches_in_100_nm_grains": 47, "lattice_thermal_diffusivity_mm2_per_s": 2.3, "isochoric_heat_capacity_MJ_per_m3_K": 2.61, "heat_carriers": {"median_free_path_nm": 7.7, "median_speed_km_per_s": 3.3, "median_lifetime_ps": 3.4, "percent_of_heat_capacity_that_carries_half_the_heat": 3.9}, "heat_carriers_along_the_best_direction": {"median_speed_km_per_s": 2.7, "median_lifetime_ps": 3.0, "percent_of_heat_capacity_that_carries_half_the_heat": 2.6}, "heat_carriers_along_the_worst_direction": {"median_speed_km_per_s": 2.5, "median_lifetime_ps": 7.5, "percent_of_heat_capacity_that_carries_half_the_heat": 0.34}, "frequency_below_which_heat_is_carried_cm-1": {"50%": 82, "90%": 553}, "percent_of_heat_by_frequency_cm-1": {"0 to 100": 55, "100 to 200": 15, "200 to 300": 5, "300 to 400": 1, "400 to 500": 8, "500 to 600": 9, "600 to 700": 3, "over 700": 2}, "percent_of_heat_by_branch": {"1": 17, "2": 27, "3": 12, "4": 2, "5": 2, "6": 2, "7 to 36": 38}, "modes_that_carry_the_most_heat": [{"branch": 3, "at": "q = (1/9, 0, 0)", "equivalent_wavevectors": 2, "frequency_cm-1": 40, "speed_km_per_s": 5.6, "lifetime_ps": 28, "percent_of_heat": 2.2}, {"branch": 2, "at": "q = (1/9, 1/9, 0)", "equivalent_wavevectors": 4, "frequency_cm-1": 35, "speed_km_per_s": 3.4, "lifetime_ps": 40, "percent_of_heat": 2.0}, {"branch": 2, "at": "q = (0, 1/9, 1/9)", "equivalent_wavevectors": 4, "frequency_cm-1": 37, "speed_km_per_s": 3.6, "lifetime_ps": 34, "percent_of_heat": 1.9}, {"branch": 2, "at": "q = (1/9, 0, −1/9)", "equivalent_wavevectors": 2, "frequency_cm-1": 28, "speed_km_per_s": 4.8, "lifetime_ps": 26, "percent_of_heat": 1.4}, {"branch": 1, "at": "q = (0, 0, 1/9)", "equivalent_wavevectors": 2, "frequency_cm-1": 14, "speed_km_per_s": 4.3, "lifetime_ps": 30, "percent_of_heat": 1.3}, {"branch": 3, "at": "q = (0, 0, 1/9)", "equivalent_wavevectors": 2, "frequency_cm-1": 42, "speed_km_per_s": 5.8, "lifetime_ps": 16, "percent_of_heat": 1.3}, {"branch": 2, "at": "q = (1/9, 1/9, −1/9)", "equivalent_wavevectors": 4, "frequency_cm-1": 39, "speed_km_per_s": 3.4, "lifetime_ps": 28, "percent_of_heat": 1.3}, {"branch": 2, "at": "q = (1/9, 0, 1/9)", "equivalent_wavevectors": 2, "frequency_cm-1": 37, "speed_km_per_s": 3.9, "lifetime_ps": 42, "percent_of_heat": 1.2}], "heat_capacity_weighted_anharmonic_linewidth_percent_of_frequency": 2.5, "cubic_forces_at_classical_thermal_displacements_percent_of_harmonic": 12, "four_phonon_percent_of_heat_carrying_phonons_scattering": 9, "tunnelling_percent_of_conductivity": 7}, "ground_state": {"method": "r²SCAN", "program": "dft", "energy_above_hull_meV_per_atom": 0, "magnetic_order": "none"}, "notes_on_the_results": {"notes": ["The conductivity would be 10% higher without four-phonon scattering, and 1% lower in the relaxation-time approximation.", "Our own correction for the longest sound waves, which phono3py's mesh samples poorly, gives 8% of the conductivity.", "The grains' walls are taken to scatter every phonon. The conductivity in grains includes 0.44 W/(m K) of tunnelling, which was calculated again with the walls' scattering added to the modes' widths. The values by axis within one grain include tunnelling.", "Tunnelling isn't calculated again for the mean values without four-phonon scattering and with one isotope of each element, but is held at 0.44 W/(m K).", "By the fitted force constants, the lowest optical mode at Γ is 102 cm⁻¹, with 73% of its kinetic energy on F and 26% on Hf; and the lowest mode of the waves that double the cell, at q = (1/2, 0, 0), is 31 cm⁻¹, moving the atoms mostly along c, with 92% of its kinetic energy on Hf. Under 40 cm⁻¹ the fit can be off by tens of cm⁻¹, and can hide a weak instability. A mode can be low because its atoms are heavy, so these shares needn't show which atom is held most loosely.", "A separate calculation of its harmonic spectrum, by frozen waves, found no imaginary mode at its own wavevectors."]}, "run_times": {"this_property": ["Drawing of randomly displaced supercells: 2 s on 4 vCPUs (AMD EPYC).", "r²SCAN single point, 90 runs: from 9 s (36 atoms, 6 k-points) to 35 s (48 atoms, 2×2×2 k-mesh) on 4 vCPUs (AMD EPYC), summing to 31 min.", "r²SCAN single point, 32 runs: from 8 s (48 atoms, 12 k-points) to 22 s (60 atoms, 12 k-points) on 16 vCPUs, summing to 6.8 min.", "r²SCAN DFPT permittivity and Born charges with their ground state (12 atoms, 72 k-points, further k-points of its own for the field's response): 18 s on 16 vCPUs (AMD EPYC).", "phono3py and FourPhonon, phonon Boltzmann transport with three-phonon scattering and randomly sampled four-phonon processes, after a fit of force constants to given forces (12 atoms, 729 three-phonon q-points): 5.3 min on 16 vCPUs (Intel Xeon).", "Together these used 5.4 vCPU-hours."]}}